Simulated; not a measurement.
{"series": "On SnF₄(001), one Sn atom takes one tfac after another", "what_changes": "their number", "about": "These values are gathered from the members' own records, and the series may have further members that aren't given here. A pair of members is compared in the methods that have both. The methods disagree on it if two put it in opposite orders, each by more than any stated margin, and it's otherwise too close to tell if one is within that margin. Signs are counted likewise. A percentage is null where the mean size is within the margin. Agreement between methods doesn't show that they're right.", "quantities": [{"quantity": "the energy to take up the last ligand from its acid, in eV", "methods_and_checks": ["A model of a step in thermal atomic layer etching. Materials and reagents are varied systematically, so this pair needn't be a known or workable etch. Each value is the energy of its equation's right side less the left, so a large positive one is a very unfavourable step. What isn't in square brackets is a gas. Each gas is the one written molecule, though some would condense or form dimers, as those of Al and Ga do strongly. Plane-wave PAW DFT, with no zero-point terms. Learned potentials proposed the structures, r²SCAN+rVV10 converged them, and any other method is a single point on those. RPBE has no dispersion term, so can put a state that dispersion binds, as it does a large adsorbed molecule, far too high. This sort missed our check against the temperatures at which chlorosilanes and TiCl₄ begin to etch fluoride powders, which tests only an order. Over 17 cases, the energy of an atom's whole removal from one flat face in r²SCAN+rVV10 put 28 of 38 like pairs (74%) in the measured order, where the mark was 75% and chance gives 50%. Those cases rest on seven slabs, and no other ligand or sort of surface was tested. With two or more ligands on the atom, one search alone can miss a far lower form. "], "members": [{"member": "1", "note": "[surface] + Htfac → [Sn with 1 tfac] + HF. tfac is trifluoroacetylacetonate.", "r²SCAN+rVV10": -0.28, "HSE06-D3(BJ)": -0.18, "rev-vdW-DF2": -0.19, "RPBE": 0.57, "ωB97M-V": -0.35}, {"member": "2", "note": "[Sn with 1 tfac] + Htfac → [Sn with 2 tfac] + HF. tfac is trifluoroacetylacetonate.", "r²SCAN+rVV10": 0.12, "HSE06-D3(BJ)": 0.28, "rev-vdW-DF2": -0.13, "RPBE": 0.41, "ωB97M-V": 0.03}, {"member": "3", "note": "[Sn with 2 tfac] + Htfac → [Sn with 3 tfac] + HF. With 3 tfac, the Sn atom has moved 2.4 Å from its site, and is already partly removed. tfac is trifluoroacetylacetonate. By a learned potential, the surface with 3 tfac on its Sn atom and 3 F fewer is metastable by about 0.8 eV. Its own record lists a doubt.", "r²SCAN+rVV10": 0.64, "HSE06-D3(BJ)": 0.61, "rev-vdW-DF2": 0.82, "RPBE": 1.79, "ωB97M-V": 0.52}, {"member": "4", "note": "[Sn with 3 tfac] + Htfac → [Sn with 4 tfac] + HF. With 3 tfac, the Sn atom has moved 2.4 Å from its site, and is already partly removed. On the surface SnC₂₀H₁₆O₈F₁₂ is held as a cation, with a Bader charge of +0.4. With 4 tfac, the Sn atom has moved 5.5 Å from its site, and is already partly removed. tfac is trifluoroacetylacetonate. By a learned potential, the surface with 3 tfac on its Sn atom and 3 F fewer is metastable by about 0.8 eV. Its own record lists a doubt.", "r²SCAN+rVV10": 0.15, "HSE06-D3(BJ)": -0.07, "rev-vdW-DF2": 0.11, "RPBE": 0.31, "ωB97M-V": 0.02}], "agreement": {"margin": 0.03, "all methods but RPBE": {"on_each_member's_sign": {"agree": 2, "disagree": 2}, "on_each_pair's_order": {"agree": 5, "disagree": 1}}, "all methods": {"on_each_member's_sign": {"agree": 1, "disagree": 3}, "on_each_pair's_order": {"agree": 3, "disagree": 3}}, "HSE06-D3(BJ) against r²SCAN+rVV10": {"on_each_member's_sign": {"agree": 3, "disagree": 1}, "on_each_pair's_order": {"agree": 5, "disagree": 0, "too_close_to_tell": 1}, "mean_difference": 0.0025, "mean_absolute_difference_as_percent_of_the_mean_size": 42.9, "mean_absolute_difference_in_changes_between_members_as_percent_of_their_mean_size": 45.5}, "rev-vdW-DF2 against r²SCAN+rVV10": {"on_each_member's_sign": {"agree": 3, "disagree": 1}, "on_each_pair's_order": {"agree": 5, "disagree": 0, "too_close_to_tell": 1}, "mean_difference": -0.005, "mean_absolute_difference_as_percent_of_the_mean_size": 47.1, "mean_absolute_difference_in_changes_between_members_as_percent_of_their_mean_size": 50.9}, "ωB97M-V against r²SCAN+rVV10": {"on_each_member's_sign": {"agree": 2, "disagree": 0, "too_close_to_tell": 2}, "on_each_pair's_order": {"agree": 5, "disagree": 0, "too_close_to_tell": 1}, "mean_difference": -0.102, "mean_absolute_difference_as_percent_of_the_mean_size": 34.5, "mean_absolute_difference_in_changes_between_members_as_percent_of_their_mean_size": 7.5}, "RPBE against r²SCAN+rVV10": {"on_each_member's_sign": {"agree": 3, "disagree": 1}, "on_each_pair's_order": {"agree": 3, "disagree": 2, "too_close_to_tell": 1}, "mean_difference": 0.612, "mean_absolute_difference_as_percent_of_the_mean_size": 205.9, "mean_absolute_difference_in_changes_between_members_as_percent_of_their_mean_size": 126.5}}}, {"quantity": "the energy for the atom to leave with its ligands, in eV", "methods_and_checks": ["A model of a step in thermal atomic layer etching. Materials and reagents are varied systematically, so this pair needn't be a known or workable etch. Each value is the energy of its equation's right side less the left, so a large positive one is a very unfavourable step. What isn't in square brackets is a gas. Each gas is the one written molecule, though some would condense or form dimers, as those of Al and Ga do strongly. Plane-wave PAW DFT, with no zero-point terms. Learned potentials proposed the structures, r²SCAN+rVV10 converged them, and any other method is a single point on those. RPBE has no dispersion term, so can put a state that dispersion binds, as it does a large adsorbed molecule, far too high. This sort missed our check against the temperatures at which chlorosilanes and TiCl₄ begin to etch fluoride powders, which tests only an order. Over 17 cases, the energy of an atom's whole removal from one flat face in r²SCAN+rVV10 put 28 of 38 like pairs (74%) in the measured order, where the mark was 75% and chance gives 50%. Those cases rest on seven slabs, and no other ligand or sort of surface was tested. With two or more ligands on the atom, one search alone can miss a far lower form. "], "members": [{"member": "1", "note": "[Sn with 1 tfac] → [vacancy] + SnF₃(tfac).", "r²SCAN+rVV10": 4.51, "HSE06-D3(BJ)": 3.93, "rev-vdW-DF2": 3.28, "RPBE": 0.94, "ωB97M-V": 4.3}, {"member": "2", "note": "[Sn with 2 tfac] → [vacancy] + SnF₂(tfac)₂.", "r²SCAN+rVV10": 3.81, "HSE06-D3(BJ)": 3.15, "rev-vdW-DF2": 2.98, "RPBE": 0.5, "ωB97M-V": 3.65}, {"member": "3", "note": "[Sn with 3 tfac] → [vacancy] + SnF(tfac)₃. With 3 tfac, the Sn atom has moved 2.4 Å from its site, and is already partly removed. By a learned potential, the surface with 3 tfac on its Sn atom and 3 F fewer is metastable by about 0.8 eV. Its own record lists a doubt.", "r²SCAN+rVV10": 3.64, "HSE06-D3(BJ)": 3.07, "rev-vdW-DF2": 2.67, "RPBE": -0.39, "ωB97M-V": 3.53}, {"member": "4", "note": "[Sn with 4 tfac] → [vacancy] + Sn(tfac)₄. On the surface SnC₂₀H₁₆O₈F₁₂ is held as a cation, with a Bader charge of +0.4. With 4 tfac, the Sn atom has moved 5.5 Å from its site, and is already partly removed. By a learned potential, the surface with 4 tfac on its Sn atom and 4 F fewer is metastable by about 0.2 eV. Its own record lists a doubt.", "r²SCAN+rVV10": 3.79, "HSE06-D3(BJ)": 3.54, "rev-vdW-DF2": 2.91, "RPBE": 0.2, "ωB97M-V": 3.78}], "agreement": {"margin": 0.03, "all methods but RPBE": {"on_each_member's_sign": {"agree": 4, "disagree": 0}, "on_each_pair's_order": {"agree": 5, "disagree": 1}}, "all methods": {"on_each_member's_sign": {"agree": 3, "disagree": 1}, "on_each_pair's_order": {"agree": 5, "disagree": 1}}, "HSE06-D3(BJ) against r²SCAN+rVV10": {"on_each_member's_sign": {"agree": 4, "disagree": 0}, "on_each_pair's_order": {"agree": 5, "disagree": 0, "too_close_to_tell": 1}, "mean_difference": -0.515, "mean_absolute_difference_as_percent_of_the_mean_size": 13.1, "mean_absolute_difference_in_changes_between_members_as_percent_of_their_mean_size": 47.1}, "rev-vdW-DF2 against r²SCAN+rVV10": {"on_each_member's_sign": {"agree": 4, "disagree": 0}, "on_each_pair's_order": {"agree": 5, "disagree": 0, "too_close_to_tell": 1}, "mean_difference": -0.978, "mean_absolute_difference_as_percent_of_the_mean_size": 24.8, "mean_absolute_difference_in_changes_between_members_as_percent_of_their_mean_size": 49.0}, "ωB97M-V against r²SCAN+rVV10": {"on_each_member's_sign": {"agree": 4, "disagree": 0}, "on_each_pair's_order": {"agree": 5, "disagree": 0, "too_close_to_tell": 1}, "mean_difference": -0.123, "mean_absolute_difference_as_percent_of_the_mean_size": 3.1, "mean_absolute_difference_in_changes_between_members_as_percent_of_their_mean_size": 24.7}, "RPBE against r²SCAN+rVV10": {"on_each_member's_sign": {"agree": 3, "disagree": 1}, "on_each_pair's_order": {"agree": 5, "disagree": 0, "too_close_to_tell": 1}, "mean_difference": -3.62, "mean_absolute_difference_as_percent_of_the_mean_size": 92.1, "mean_absolute_difference_in_changes_between_members_as_percent_of_their_mean_size": 82.9}}}, {"quantity": "the energy of the whole removal from this site, in eV", "methods_and_checks": ["A model of a step in thermal atomic layer etching. Materials and reagents are varied systematically, so this pair needn't be a known or workable etch. Each value is the energy of its equation's right side less the left, so a large positive one is a very unfavourable step. What isn't in square brackets is a gas. Each gas is the one written molecule, though some would condense or form dimers, as those of Al and Ga do strongly. Plane-wave PAW DFT, with no zero-point terms. Learned potentials proposed the structures, r²SCAN+rVV10 converged them, and any other method is a single point on those. RPBE has no dispersion term, so can put a state that dispersion binds, as it does a large adsorbed molecule, far too high. This sort missed our check against the temperatures at which chlorosilanes and TiCl₄ begin to etch fluoride powders, which tests only an order. Over 17 cases, the energy of an atom's whole removal from one flat face in r²SCAN+rVV10 put 28 of 38 like pairs (74%) in the measured order, where the mark was 75% and chance gives 50%. Those cases rest on seven slabs, and no other ligand or sort of surface was tested. With two or more ligands on the atom, one search alone can miss a far lower form. "], "members": [{"member": "1", "note": "[surface] + Htfac → [vacancy] + SnF₃(tfac) + HF.", "r²SCAN+rVV10": 4.23, "HSE06-D3(BJ)": 3.76, "rev-vdW-DF2": 3.09, "RPBE": 1.51, "ωB97M-V": 3.95}, {"member": "2", "note": "[surface] + 2 Htfac → [vacancy] + SnF₂(tfac)₂ + 2 HF.", "r²SCAN+rVV10": 3.65, "HSE06-D3(BJ)": 3.25, "rev-vdW-DF2": 2.66, "RPBE": 1.47, "ωB97M-V": 3.33}, {"member": "3", "note": "[surface] + 3 Htfac → [vacancy] + SnF(tfac)₃ + 3 HF. Its own record lists a doubt.", "r²SCAN+rVV10": 4.12, "HSE06-D3(BJ)": 3.78, "rev-vdW-DF2": 3.17, "RPBE": 2.37, "ωB97M-V": 3.73}, {"member": "4", "note": "[surface] + 4 Htfac → [vacancy] + Sn(tfac)₄ + 4 HF. Its own record lists a doubt.", "r²SCAN+rVV10": 4.42, "HSE06-D3(BJ)": 4.19, "rev-vdW-DF2": 3.52, "RPBE": 3.27, "ωB97M-V": 4.0}], "agreement": {"margin": 0.03, "all methods but RPBE": {"on_each_member's_sign": {"agree": 4, "disagree": 0}, "on_each_pair's_order": {"agree": 5, "disagree": 1}}, "all methods": {"on_each_member's_sign": {"agree": 4, "disagree": 0}, "on_each_pair's_order": {"agree": 5, "disagree": 1}}, "HSE06-D3(BJ) against r²SCAN+rVV10": {"on_each_member's_sign": {"agree": 4, "disagree": 0}, "on_each_pair's_order": {"agree": 5, "disagree": 0, "too_close_to_tell": 1}, "mean_difference": -0.36, "mean_absolute_difference_as_percent_of_the_mean_size": 8.8, "mean_absolute_difference_in_changes_between_members_as_percent_of_their_mean_size": 32.2}, "rev-vdW-DF2 against r²SCAN+rVV10": {"on_each_member's_sign": {"agree": 4, "disagree": 0}, "on_each_pair's_order": {"agree": 5, "disagree": 1}, "mean_difference": -0.995, "mean_absolute_difference_as_percent_of_the_mean_size": 24.2, "mean_absolute_difference_in_changes_between_members_as_percent_of_their_mean_size": 31.4}, "ωB97M-V against r²SCAN+rVV10": {"on_each_member's_sign": {"agree": 4, "disagree": 0}, "on_each_pair's_order": {"agree": 6, "disagree": 0}, "mean_difference": -0.353, "mean_absolute_difference_as_percent_of_the_mean_size": 8.6, "mean_absolute_difference_in_changes_between_members_as_percent_of_their_mean_size": 20.2}, "RPBE against r²SCAN+rVV10": {"on_each_member's_sign": {"agree": 4, "disagree": 0}, "on_each_pair's_order": {"agree": 5, "disagree": 1}, "mean_difference": -1.95, "mean_absolute_difference_as_percent_of_the_mean_size": 47.5, "mean_absolute_difference_in_changes_between_members_as_percent_of_their_mean_size": 212.4}}}, {"quantity": "the energy of the whole removal from the bulk crystal, in eV", "methods_and_checks": ["A model of a step in thermal atomic layer etching. Materials and reagents are varied systematically, so this pair needn't be a known or workable etch. Each value is the energy of its equation's right side less the left, so a large positive one is a very unfavourable step. What isn't in square brackets is a gas. Each gas is the one written molecule, though some would condense or form dimers, as those of Al and Ga do strongly. Plane-wave PAW DFT, with no zero-point terms. Learned potentials proposed the structures, r²SCAN+rVV10 converged them, and any other method is a single point on those. RPBE has no dispersion term, so can put a state that dispersion binds, as it does a large adsorbed molecule, far too high. This sort missed our check against the temperatures at which chlorosilanes and TiCl₄ begin to etch fluoride powders, which tests only an order. Over 17 cases, the energy of an atom's whole removal from one flat face in r²SCAN+rVV10 put 28 of 38 like pairs (74%) in the measured order, where the mark was 75% and chance gives 50%. Those cases rest on seven slabs, and no other ligand or sort of surface was tested. With two or more ligands on the atom, one search alone can miss a far lower form. "], "members": [{"member": "1", "note": "[Sn's share of the crystal] + Htfac → SnF₃(tfac) + HF.", "r²SCAN+rVV10": 1.8, "HSE06-D3(BJ)": 1.46, "rev-vdW-DF2": 1.28, "RPBE": 0.33, "ωB97M-V": 1.62}, {"member": "2", "note": "[Sn's share of the crystal] + 2 Htfac → SnF₂(tfac)₂ + 2 HF.", "r²SCAN+rVV10": 1.22, "HSE06-D3(BJ)": 0.96, "rev-vdW-DF2": 0.85, "RPBE": 0.3, "ωB97M-V": 1.0}, {"member": "3", "note": "[Sn's share of the crystal] + 3 Htfac → SnF(tfac)₃ + 3 HF. Its own record lists a doubt.", "r²SCAN+rVV10": 1.68, "HSE06-D3(BJ)": 1.48, "rev-vdW-DF2": 1.36, "RPBE": 1.2, "ωB97M-V": 1.4}, {"member": "4", "note": "[Sn's share of the crystal] + 4 Htfac → Sn(tfac)₄ + 4 HF. Its own record lists a doubt.", "r²SCAN+rVV10": 1.99, "HSE06-D3(BJ)": 1.89, "rev-vdW-DF2": 1.71, "RPBE": 2.1, "ωB97M-V": 1.67}], "agreement": {"margin": 0.03, "all methods but RPBE": {"on_each_member's_sign": {"agree": 4, "disagree": 0}, "on_each_pair's_order": {"agree": 5, "disagree": 1}}, "all methods": {"on_each_member's_sign": {"agree": 4, "disagree": 0}, "on_each_pair's_order": {"agree": 4, "disagree": 1, "too_close_to_tell": 1}}, "HSE06-D3(BJ) against r²SCAN+rVV10": {"on_each_member's_sign": {"agree": 4, "disagree": 0}, "on_each_pair's_order": {"agree": 5, "disagree": 0, "too_close_to_tell": 1}, "mean_difference": -0.225, "mean_absolute_difference_as_percent_of_the_mean_size": 13.5, "mean_absolute_difference_in_changes_between_members_as_percent_of_their_mean_size": 32.1}, "rev-vdW-DF2 against r²SCAN+rVV10": {"on_each_member's_sign": {"agree": 4, "disagree": 0}, "on_each_pair's_order": {"agree": 5, "disagree": 1}, "mean_difference": -0.372, "mean_absolute_difference_as_percent_of_the_mean_size": 22.3, "mean_absolute_difference_in_changes_between_members_as_percent_of_their_mean_size": 31.7}, "ωB97M-V against r²SCAN+rVV10": {"on_each_member's_sign": {"agree": 4, "disagree": 0}, "on_each_pair's_order": {"agree": 6, "disagree": 0}, "mean_difference": -0.25, "mean_absolute_difference_as_percent_of_the_mean_size": 14.9, "mean_absolute_difference_in_changes_between_members_as_percent_of_their_mean_size": 19.8}, "RPBE against r²SCAN+rVV10": {"on_each_member's_sign": {"agree": 4, "disagree": 0}, "on_each_pair's_order": {"agree": 4, "disagree": 1, "too_close_to_tell": 1}, "mean_difference": -0.69, "mean_absolute_difference_as_percent_of_the_mean_size": 44.5, "mean_absolute_difference_in_changes_between_members_as_percent_of_their_mean_size": 213.2}}}]}